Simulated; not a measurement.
{"series": "Core levels after adsorption of SiH2I2 on metals with adsorbed O", "what_changes": "the metal, with its usual cover of O", "about": "These values are gathered from the members' own records, and the series may have further members that aren't given here. A pair of members is compared in the methods that have both. The methods disagree on it if two put it in opposite orders, each by more than any stated margin, and it's otherwise too close to tell if one is within that margin. Signs are counted likewise. A percentage is null where the mean size is within the margin. Agreement between methods doesn't show that they're right.", "quantities": [{"quantity": "Si 2p3/2 binding energy from the Fermi level, in eV", "methods_and_checks": ["Plane-wave PAW DFT in VASP 6.6.1, as the difference of total energies with and without a core hole, corrected on a surface for the hole's periodic images. Each functional takes the same structure, which r²SCAN+rVV10 in our DFT code relaxed, mostly from a learned potential's proposal. Each element's binding energies are tied to one measured line, so the functionals' agreement on their size shows little, and it's their changes between members that test them. The runs have a frozen core, and on our test molecules r²SCAN's 2p shifts of Al, Si, P and S were on average 6 to 7% larger than all-electron PySCF's, by up to 0.6 eV, and some metals' were off by as large a share or more. A small shift whose initial- and final-state parts nearly cancel can be off by a larger one. A member with unlike atoms of an element gives the sort that its note names. Unless the quantity names an element, that atom can be of another element from one member to the next, as the one that binds comes first. Outside metals each face has its own zero, its vacuum level, so a change of binding energy between faces includes that of their potentials, and spectra wouldn't show it as it stands. Members can differ in their site and coverage, and their own records have the known errors."], "members": [{"member": "Mo(110), with half a layer of O in threefold hollows (2×1)", "note": "2p3/2 of Si in SiH2I2, bonded to 2 H and 2 I; its sort is unchecked against measurements", "r²SCAN": 101.41, "RPBE": 101.29, "PBEsol": 101.31}, {"member": "Ru(0001), with a quarter layer of O in hcp hollows (2×2)", "note": "2p3/2 of Si in SiH2I2, bonded to 2 H and 2 I, and to O of the surface; its sort is unchecked against measurements", "r²SCAN": 100.58, "RPBE": 100.54, "PBEsol": 100.52}, {"member": "Ir(111), with a quarter layer of O in fcc hollows (2×2)", "note": "2p3/2 of Si in SiH2I2, bonded to 2 H and 2 I, and to O of the surface; its sort is unchecked against measurements", "r²SCAN": 100.53, "RPBE": 100.55, "PBEsol": 100.52}], "agreement": {"margin": 0.1, "all methods": {"on_each_member's_sign": {"agree": 3, "disagree": 0}, "on_each_pair's_order": {"agree": 2, "disagree": 0, "too_close_to_tell": 1}}, "RPBE against r²SCAN": {"on_each_member's_sign": {"agree": 3, "disagree": 0}, "on_each_pair's_order": {"agree": 2, "disagree": 0, "too_close_to_tell": 1}, "mean_difference": -0.0467, "mean_absolute_difference_as_percent_of_the_mean_size": 0.1, "mean_absolute_difference_in_changes_between_members_as_percent_of_their_mean_size": 15.9}, "PBEsol against r²SCAN": {"on_each_member's_sign": {"agree": 3, "disagree": 0}, "on_each_pair's_order": {"agree": 2, "disagree": 0, "too_close_to_tell": 1}, "mean_difference": -0.0567, "mean_absolute_difference_as_percent_of_the_mean_size": 0.1, "mean_absolute_difference_in_changes_between_members_as_percent_of_their_mean_size": 10.2}}}, {"quantity": "shift from free SiH2I2's Si bonded to 2 H and 2 I, in eV", "methods_and_checks": ["Plane-wave PAW DFT in VASP 6.6.1, as the difference of total energies with and without a core hole, corrected on a surface for the hole's periodic images. Each functional takes the same structure, which r²SCAN+rVV10 in our DFT code relaxed, mostly from a learned potential's proposal. Each element's binding energies are tied to one measured line, so the functionals' agreement on their size shows little, and it's their changes between members that test them. The runs have a frozen core, and on our test molecules r²SCAN's 2p shifts of Al, Si, P and S were on average 6 to 7% larger than all-electron PySCF's, by up to 0.6 eV, and some metals' were off by as large a share or more. A small shift whose initial- and final-state parts nearly cancel can be off by a larger one. A member with unlike atoms of an element gives the sort that its note names. Unless the quantity names an element, that atom can be of another element from one member to the next, as the one that binds comes first. Outside metals each face has its own zero, its vacuum level, so a change of binding energy between faces includes that of their potentials, and spectra wouldn't show it as it stands. Members can differ in their site and coverage, and their own records have the known errors."], "members": [{"member": "Mo(110), with half a layer of O in threefold hollows (2×1)", "note": "2p3/2 of Si in SiH2I2, bonded to 2 H and 2 I; counted from free SiH2I2's Si bonded to 2 H and 2 I; its sort is unchecked against measurements", "r²SCAN": -1.52, "RPBE": -1.65, "PBEsol": -1.5}, {"member": "Ru(0001), with a quarter layer of O in hcp hollows (2×2)", "note": "2p3/2 of Si in SiH2I2, bonded to 2 H and 2 I, and to O of the surface; counted from free SiH2I2's Si bonded to 2 H and 2 I; its sort is unchecked against measurements", "r²SCAN": -2.24, "RPBE": -2.28, "PBEsol": -2.15}, {"member": "Ir(111), with a quarter layer of O in fcc hollows (2×2)", "note": "2p3/2 of Si in SiH2I2, bonded to 2 H and 2 I, and to O of the surface; counted from free SiH2I2's Si bonded to 2 H and 2 I; its sort is unchecked against measurements", "r²SCAN": -1.78, "RPBE": -1.82, "PBEsol": -1.71}], "agreement": {"margin": 0.1, "all methods": {"on_each_member's_sign": {"agree": 3, "disagree": 0}, "on_each_pair's_order": {"agree": 3, "disagree": 0}}, "RPBE against r²SCAN": {"on_each_member's_sign": {"agree": 3, "disagree": 0}, "on_each_pair's_order": {"agree": 3, "disagree": 0}, "mean_difference": -0.07, "mean_absolute_difference_as_percent_of_the_mean_size": 3.8, "mean_absolute_difference_in_changes_between_members_as_percent_of_their_mean_size": 12.5}, "PBEsol against r²SCAN": {"on_each_member's_sign": {"agree": 3, "disagree": 0}, "on_each_pair's_order": {"agree": 3, "disagree": 0}, "mean_difference": 0.06, "mean_absolute_difference_as_percent_of_the_mean_size": 3.2, "mean_absolute_difference_in_changes_between_members_as_percent_of_their_mean_size": 9.7}}}, {"quantity": "I 3d5/2 binding energy from the Fermi level, in eV", "methods_and_checks": ["Plane-wave PAW DFT in VASP 6.6.1, as the difference of total energies with and without a core hole, corrected on a surface for the hole's periodic images. Each functional takes the same structure, which r²SCAN+rVV10 in our DFT code relaxed, mostly from a learned potential's proposal. Each element's binding energies are tied to one measured line, so the functionals' agreement on their size shows little, and it's their changes between members that test them. The runs have a frozen core, and on our test molecules r²SCAN's 2p shifts of Al, Si, P and S were on average 6 to 7% larger than all-electron PySCF's, by up to 0.6 eV, and some metals' were off by as large a share or more. A small shift whose initial- and final-state parts nearly cancel can be off by a larger one. A member with unlike atoms of an element gives the sort that its note names. Unless the quantity names an element, that atom can be of another element from one member to the next, as the one that binds comes first. Outside metals each face has its own zero, its vacuum level, so a change of binding energy between faces includes that of their potentials, and spectra wouldn't show it as it stands. Members can differ in their site and coverage, and their own records have the known errors."], "members": [{"member": "Mo(110), with half a layer of O in threefold hollows (2×1)", "note": "3d5/2 of I in SiH2I2, bonded to Si, and to Mo of the surface; its sort is unchecked against measurements", "r²SCAN": 620.57, "RPBE": 620.54, "PBEsol": 620.49}, {"member": "Ru(0001), with a quarter layer of O in hcp hollows (2×2)", "note": "3d5/2 of I in SiH2I2, bonded to Si, and to Ru of the surface; its sort is unchecked against measurements", "r²SCAN": 619.35, "RPBE": 619.45, "PBEsol": 619.43}, {"member": "Ir(111), with a quarter layer of O in fcc hollows (2×2)", "note": "3d5/2 of I in SiH2I2, bonded to Si, and to Ir of the surface; its sort is unchecked against measurements", "r²SCAN": 619.37, "RPBE": 619.49, "PBEsol": 619.48}], "agreement": {"margin": 0.1, "all methods": {"on_each_member's_sign": {"agree": 3, "disagree": 0}, "on_each_pair's_order": {"agree": 2, "disagree": 0, "too_close_to_tell": 1}}, "RPBE against r²SCAN": {"on_each_member's_sign": {"agree": 3, "disagree": 0}, "on_each_pair's_order": {"agree": 2, "disagree": 0, "too_close_to_tell": 1}, "mean_difference": 0.0633, "mean_absolute_difference_as_percent_of_the_mean_size": 0.0, "mean_absolute_difference_in_changes_between_members_as_percent_of_their_mean_size": 12.3}, "PBEsol against r²SCAN": {"on_each_member's_sign": {"agree": 3, "disagree": 0}, "on_each_pair's_order": {"agree": 2, "disagree": 0, "too_close_to_tell": 1}, "mean_difference": 0.0367, "mean_absolute_difference_as_percent_of_the_mean_size": 0.0, "mean_absolute_difference_in_changes_between_members_as_percent_of_their_mean_size": 15.6}}}, {"quantity": "shift from free SiH2I2's I bonded to Si, in eV", "methods_and_checks": ["Plane-wave PAW DFT in VASP 6.6.1, as the difference of total energies with and without a core hole, corrected on a surface for the hole's periodic images. Each functional takes the same structure, which r²SCAN+rVV10 in our DFT code relaxed, mostly from a learned potential's proposal. Each element's binding energies are tied to one measured line, so the functionals' agreement on their size shows little, and it's their changes between members that test them. The runs have a frozen core, and on our test molecules r²SCAN's 2p shifts of Al, Si, P and S were on average 6 to 7% larger than all-electron PySCF's, by up to 0.6 eV, and some metals' were off by as large a share or more. A small shift whose initial- and final-state parts nearly cancel can be off by a larger one. A member with unlike atoms of an element gives the sort that its note names. Unless the quantity names an element, that atom can be of another element from one member to the next, as the one that binds comes first. Outside metals each face has its own zero, its vacuum level, so a change of binding energy between faces includes that of their potentials, and spectra wouldn't show it as it stands. Members can differ in their site and coverage, and their own records have the known errors."], "members": [{"member": "Mo(110), with half a layer of O in threefold hollows (2×1)", "note": "3d5/2 of I in SiH2I2, bonded to Si, and to Mo of the surface; counted from free SiH2I2's I bonded to Si; its sort is unchecked against measurements", "r²SCAN": -0.98, "RPBE": -1.15, "PBEsol": -1.0}, {"member": "Ru(0001), with a quarter layer of O in hcp hollows (2×2)", "note": "3d5/2 of I in SiH2I2, bonded to Si, and to Ru of the surface; counted from free SiH2I2's I bonded to Si; its sort is unchecked against measurements", "r²SCAN": -2.08, "RPBE": -2.12, "PBEsol": -1.92}, {"member": "Ir(111), with a quarter layer of O in fcc hollows (2×2)", "note": "3d5/2 of I in SiH2I2, bonded to Si, and to Ir of the surface; counted from free SiH2I2's I bonded to Si; its sort is unchecked against measurements", "r²SCAN": -1.55, "RPBE": -1.63, "PBEsol": -1.43}], "agreement": {"margin": 0.1, "all methods": {"on_each_member's_sign": {"agree": 3, "disagree": 0}, "on_each_pair's_order": {"agree": 3, "disagree": 0}}, "RPBE against r²SCAN": {"on_each_member's_sign": {"agree": 3, "disagree": 0}, "on_each_pair's_order": {"agree": 3, "disagree": 0}, "mean_difference": -0.0967, "mean_absolute_difference_as_percent_of_the_mean_size": 6.3, "mean_absolute_difference_in_changes_between_members_as_percent_of_their_mean_size": 11.8}, "PBEsol against r²SCAN": {"on_each_member's_sign": {"agree": 3, "disagree": 0}, "on_each_pair's_order": {"agree": 3, "disagree": 0}, "mean_difference": 0.0867, "mean_absolute_difference_as_percent_of_the_mean_size": 6.5, "mean_absolute_difference_in_changes_between_members_as_percent_of_their_mean_size": 16.4}}}, {"quantity": "shift from the substrate's own line, of a surface atom that the species has changed, in eV", "methods_and_checks": ["Plane-wave PAW DFT in VASP 6.6.1, as the difference of total energies with and without a core hole, corrected on a surface for the hole's periodic images. Each functional takes the same structure, which r²SCAN+rVV10 in our DFT code relaxed, mostly from a learned potential's proposal. Each element's binding energies are tied to one measured line, so the functionals' agreement on their size shows little, and it's their changes between members that test them. The runs have a frozen core, and on our test molecules r²SCAN's 2p shifts of Al, Si, P and S were on average 6 to 7% larger than all-electron PySCF's, by up to 0.6 eV, and some metals' were off by as large a share or more. A small shift whose initial- and final-state parts nearly cancel can be off by a larger one. A member with unlike atoms of an element gives the sort that its note names. Unless the quantity names an element, that atom can be of another element from one member to the next, as the one that binds comes first. Outside metals each face has its own zero, its vacuum level, so a change of binding energy between faces includes that of their potentials, and spectra wouldn't show it as it stands. Members can differ in their site and coverage, and their own records have the known errors."], "members": [{"member": "Mo(110), with half a layer of O in threefold hollows (2×1)", "note": "3d5/2 of surface Mo bonded to O and 10 Mo, and to I of the species; its sort is unchecked against measurements", "r²SCAN": 0.18, "RPBE": 0.13, "PBEsol": 0.14}, {"member": "Ru(0001), with a quarter layer of O in hcp hollows (2×2)", "note": "3d5/2 of surface Ru bonded to 9 Ru, and to I of the species; its sort is unchecked against measurements", "r²SCAN": -0.4, "RPBE": -0.37, "PBEsol": -0.35}, {"member": "Ir(111), with a quarter layer of O in fcc hollows (2×2)", "note": "4f7/2 of surface Ir bonded to 9 Ir, and to I of the species; its sort is unchecked against measurements", "r²SCAN": -0.41, "RPBE": -0.4, "PBEsol": -0.39}], "agreement": {"margin": 0.1, "all methods": {"on_each_member's_sign": {"agree": 3, "disagree": 0}, "on_each_pair's_order": {"agree": 2, "disagree": 0, "too_close_to_tell": 1}}, "RPBE against r²SCAN": {"on_each_member's_sign": {"agree": 3, "disagree": 0}, "on_each_pair's_order": {"agree": 2, "disagree": 0, "too_close_to_tell": 1}, "mean_difference": -0.00333, "mean_absolute_difference_as_percent_of_the_mean_size": 9.1, "mean_absolute_difference_in_changes_between_members_as_percent_of_their_mean_size": 13.6}, "PBEsol against r²SCAN": {"on_each_member's_sign": {"agree": 3, "disagree": 0}, "on_each_pair's_order": {"agree": 2, "disagree": 0, "too_close_to_tell": 1}, "mean_difference": 0.01, "mean_absolute_difference_as_percent_of_the_mean_size": 11.1, "mean_absolute_difference_in_changes_between_members_as_percent_of_their_mean_size": 15.3}}}]}